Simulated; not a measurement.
{"formula": "KNi2O4", "space_group": "P-1", "property": "refractive index and optical absorption", "method": {"name": "r²SCAN+U by independent particles, moved to HSE06's gap, without excitons, local fields, phonons or spin–orbit coupling", "program": "dft", "known_error": "We have no test on magnets, and in our tests on 54 other crystals with direct gaps over 1.2 eV, it missed the refractive index measured below the gap by 3% on average."}, "notes": ["The onsets share the error of HSE06's gap. In our tests on 44 magnetic insulators of 3d metals, HSE06 missed the measured gap, mostly an edge of absorption, by 0.7 eV on average, and was usually too wide.", "The remaining notes are on the crystal's structure and ground state.", "In our tests on oxides, the gap in r²SCAN with a U missed measured ones by 0.5 eV on average, and was about as often too wide as too narrow.", "r²SCAN+U can choose the wrong magnetic order, or give one to a crystal that really has none."], "caution": "Some of these results are doubtful; see the notes after them.", "values": {"refractive_index_at_long_wavelengths": 2.35, "electronic_permittivity": 5.51, "refractive_index_at_589_nm": 2.59, "refractive_index_at_589_nm_by_polarisation": {"nearly perpendicular to the ab plane": 2.16, "at 16° from b": 2.67, "at 19° from a": 2.88}, "birefringence_at_long_wavelengths": 0.515, "birefringence_at_589_nm": 0.717, "abbe_number": null, "onset_of_direct_absorption_at_1_per_μm_eV": 2.32, "onset_above_band_gap_eV": 0.23, "onset_of_direct_absorption_at_10_per_μm_eV": 3.37, "direct_absorption_at_589_nm_per_μm": 0, "efficiency_of_an_ideal_solar_cell_0.5_μm_thick_by_direct_absorption_percent": 13.2}, "structure": {"cell": {"a": 2.884, "b": 4.894, "c": 6.465, "alpha": 105.75, "beta": 91.29, "gamma": 92.19}, "sites": [["K", "1a", 0, 0, 0], ["Ni", "1f", 0.5, 0, 0.5], ["Ni", "1g", 0, 0.5, 0.5], ["O", "2i", 0.0211, 0.2105, 0.6549], ["O", "2i", 0.4763, 0.7335, 0.6582]], "relaxed_in": "r²SCAN+U (U = 2.4 eV on Ni)", "starting_structure": "a guess, made by putting other elements into another crystal's structure, and relaxing or resizing it with learned potentials"}, "ground_state": {"method": "r²SCAN+U", "program": "dft", "energy_above_hull_meV_per_atom": 45, "magnetic_order": "antiferromagnetic"}, "notes_on_the_results": {"notes": ["Every transition is moved up by 1.25 eV, which makes the least direct gap 2.27 eV, as in HSE06. The band gap in HSE06 is 2.10 eV, and without phonons nothing is absorbed between the two.", "The transition across r²SCAN+U's least direct gap is forbidden or nearly so: its Kane energy 2|p|²/m is under 0.01 eV. No transition at that point up to 3.0 eV higher has a mean Kane energy of 1 eV.", "Some polarisation reaches 1 per μm at 2.30 eV, and at 3.33 eV all of them do, a spread of 1.03 eV. The first polarisation lies nearly perpendicular to the bc plane and the last at 27° from c, 73° apart.", "Up to 9 eV, the mean ε₂, smoothed by 0.1 eV, has peaks of 0.81 at 2.6 eV, 12 at 4.1 eV and 6.4 at 5.5 eV.", "The mean index rises by 0.2160 from 656 to 486 nm, for an Abbe number of 7.4, which doesn't count, since the crystal absorbs at or near those wavelengths.", "Sunlight (AM1.5G) offers 12.5 mA/cm² above the band gap of 2.10 eV, of which a film 500 nm thick on a mirror, with no reflection at its front, absorbs 8.0 by direct transitions. With only the radiative loss of a perfect absorber with that gap, a film's efficiency would be 13.2%. That is as uncertain as the absorption near the edge.", "The shift exceeds the gap that it corrects, so the strength of the absorption near the edge is uncertain. Where that absorption is strong, the index is uncertain too, even at long wavelengths. In a magnet one shift for all transitions is crude, and those within an ion's own shell, which colour many such crystals, are missing.", "The remaining notes are on the crystal's structure and ground state.", "The crystal lies 45 meV per atom above another structure of this formula, one from our own calculations in space group P2_1/m.", "In rougher runs, whose k-points may differ, another magnetic order lies only 1.5 meV per magnetic atom above the one that is given, and has a gap in r²SCAN+U that is about 0.3 eV narrower."]}, "run_times": {"this_property": ["HSE06 single point with band energies (14 atoms, 45 k-points, bands at 10 k-points, spin-polarised): 79 s on 16 vCPUs (Intel Xeon).", "r²SCAN+U single point with independent-particle optics (14 atoms, 240 k-points, 129 bands, k·p interpolation between the k-points, spin-polarised): 2.1 min on 16 vCPUs (Intel Xeon).", "r²SCAN+U single point with independent-particle optics (14 atoms, 240 k-points, 1 k-point for the optics, 39 empty bands, spin-polarised): 70 s on 16 vCPUs (Intel Xeon).", "Together these used 73 vCPU-minutes."]}}